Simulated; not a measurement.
{"formula": "La2Pd5Si3", "space_group": "Cmc2_1", "property": "plasma frequency and Fermi velocity", "method": {"name": "r²SCAN", "program": "The DFT code and BoltzTraP2 26.3.1", "known_error": "In our tests on 28 metals, its plasma frequencies missed the measured ones by 13% in the median and were mostly too high, most of all in the magnets Fe and FeSn, at 1.7 and 2.6 times the measured."}, "notes": ["BoltzTraP2 interpolated the bands from 704 irreducible k-points. The sums over the Fermi surface are at 300 K, without spin–orbit coupling. The plasma frequency is Drude's, unscreened. All electrons are taken to have one mean free path λ, which isn't calculated. Correlations that make electrons heavier are left out."], "caution": "The crystal's structure or ground state is in some doubt; see the notes after the results.", "values": {"plasma_frequency_eV": 2.68, "rms_fermi_velocity_1e5_m_per_s": 3.04, "resistivity_times_mean_free_path_1e-16_ohm_m2": 22.7, "lowest_plasma_frequency_eV": 1.91, "highest_plasma_frequency_eV": 3.56, "resistivity_times_mean_free_path_along_best_axis_1e-16_ohm_m2": 13.8, "resistivity_times_mean_free_path_along_worst_axis_1e-16_ohm_m2": 39.8}, "structure": {"cell": {"a": 4.286, "b": 25.271, "c": 7.054}, "sites": [["La", "4a", 0, 0.0458, 0], ["La", "4a", 0, 0.3367, 0.1771], ["Pd", "4a", 0, 0.0766, 0.568], ["Pd", "4a", 0, 0.2081, 0.026], ["Pd", "4a", 0, 0.2262, 0.4201], ["Pd", "4a", 0, 0.355, 0.6431], ["Pd", "4a", 0, 0.452, 0.8239], ["Si", "4a", 0, 0.1364, 0.302], ["Si", "4a", 0, 0.2612, 0.7358], ["Si", "4a", 0, 0.4644, 0.1652]], "relaxed_in": "r²SCAN", "starting_structure": "a calculated one from the Alexandria database"}, "ground_state": {"method": "r²SCAN", "program": "dft", "energy_above_hull_meV_per_atom": 90, "magnetic_order": "none"}, "notes_on_the_results": {"notes": ["The plasma frequency is 3.56 eV along a, 2.29 along c and 1.91 along b, with a root mean square of 2.68. On their own k-mesh, these sums have 0.57 states per eV and atom at the Fermi level.", "The resistivity times λ is 13.8 × 10⁻¹⁶ Ω m² along a, 28.9 along c and 39.8 along b, with a harmonic mean of 22.7.", "The remaining notes are on the crystal's structure and ground state.", "Started from a learned potential's guess instead, DFT relaxes the crystal into another form, with space group Cmc2_1 and 19.15 Å³ per atom, which is 3 meV per atom lower."]}, "run_times": {"this_property": ["r²SCAN single point with band energies, 8 runs (20 atoms, 120 k-points): from 45 s (bands at 62 k-points) to 3.0 min (bands at 320 k-points) on 16 vCPUs (Intel Xeon), summing to 16 min.", "BoltzTraP2, band interpolation and Boltzmann transport, 4 runs (20 atoms, 12 bands): from 2 s (108 irreducible k-points) to 5 s (704 irreducible k-points) on 4 vCPUs (AMD EPYC), summing to 13 s.", "Together these used 4.4 vCPU-hours."]}}